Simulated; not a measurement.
{"material": "amorphous Si₄₄Te₅₆", "family": "infrared chalcogenide glasses", "design": {"base": "Te", "second": "Si", "second_percent": 44, "third": null, "third_percent": 0, "fourth": null, "fourth_percent": 0}, "nominal_atomic_percent": {"Si": 44.0, "Te": 56.0}, "method": "A learned potential (a NEP) cooled 6 melts of about 100 atoms (starting temperature 1200 K) at 0.7 K/ps, under 0.3 GPa, and another, PET-MAD, annealed them. r²SCAN+rVV10 then relaxed each glass's atoms and volume at 0 K. The melts were cooled under a load, which was chosen to bring six trial glasses near their measured densities. So fast a quench leaves more disorder than a real glass has, and the composition may really crystallise or unmix. VASP then calculated the cells in r²SCAN+rVV10 at one k-point, without spin. A cell counts as relaxed if no force is over 0.15 eV/Å. A learned potential proposes how the ions follow a strain or a field, and directions in which it slides are pinned. That can leave one cell's modulus a fifth too high. The moduli are Voigt's averages, an upper bound. Neighbours are counted within 0.4 Å of the sum of their covalent radii but not across four-membered rings, and their means are over the atoms. The mean bond length averages each kind of bond's median. The formation energy is from the elements' crystals and molecules, whose runs had their own cutoff and k-meshes, with no correction. The electrons' responses are plain r²SCAN's. The spectrum is of independent electrons on a finer mesh, with the empty bands raised by HSE06's shift. Tauc's line is fitted where α is 100,000 to 400,000 per cm. The index is at 1550 nm, from that spectrum alone. The index leaves out the defects' absorption, below the Tauc gap or under 0.25 eV in r²SCAN. A nearly gapless cell's index can be a fifth from the others'.", "check_against_measurements": {"summary": "Against measurements on chalcogenide films and glasses, this method's mean error, and its root-mean-square error in a change, were: density 3% low and 4% (32 cases, and 1 with no value); Young's modulus 14% low and 20% (32 cases); index 7% high and 11% (18 cases); dielectric constant κ 4% high and 24% (8 cases, and 2 with no value); Tauc gap 22% low and 29% (27 cases). Over amorphous materials of all sorts, they were 1% high and 2% for 50 bond lengths, and 1% high and 13% for 53 coordination numbers. Between like materials the Tauc gap did no better than predicting no change. There were too few cases to judge dielectric constant κ. No formation energy or thermal conductivity was compared.", "properties": {"density": {"bar": "met", "least_change_taken_as_resolved": "10%"}, "Young's modulus": {"bar": "missed, with an error in a change of 20%, against a bar of 13% and 44% for predicting no change", "least_change_taken_as_resolved": "22%"}, "refractive index": {"bar": "missed, with an error in a change of 11%, against a bar of 3.5% and 22% for predicting no change", "least_change_taken_as_resolved": "13%"}, "mean bond length": {"bar": "missed, with an error in a change of 2.7% among films, against a bar of 2% and 22% for predicting no change", "least_change_taken_as_resolved": "4%"}, "mean coordination number": {"bar": "missed, with an error in a change of 13% (15% among films), against a bar of 10% and 69% for predicting no change", "least_change_taken_as_resolved": "17%"}}, "failed": {"Tauc gap, between like materials": "an error in a change of 29%, against a bar of 9% and 24% for predicting no change"}}, "remarks": ["Tauc's line is fitted to the cells' mean r²SCAN spectrum of independent electrons, raised by that much, where α is 100,000 to 400,000 cm⁻¹."], "density_g_per_cm3": {"mean": 4.153, "standard_error": 0.046, "cells": 6}, "youngs_modulus_gpa": {"mean": 23.368, "standard_error": 1.088, "cells": 6}, "refractive_index": {"mean": 3.007, "standard_error": 0.063, "cells": 4}, "static_dielectric_constant": {"mean": 10.797, "standard_error": 0.772, "cells": 4}, "tauc_gap_ev": {"mean": 1.214, "standard_error": 0.025, "cells": 4}, "mean_coordination": {"mean": 2.89, "standard_error": 0.007, "cells": 6}, "mean_bond_length_angstrom": {"mean": 2.499, "standard_error": 0.002, "cells": 6}, "formation_energy_ev_per_atom": {"mean": 0.044, "standard_error": 0.006, "cells": 6}, "reuss_lower_bound_on_youngs_modulus_gpa": 21.047, "neighbours": {"Si": {"Si": {"number": 1.652, "median_distance_angstrom": 2.357}, "Te": {"number": 2.348, "median_distance_angstrom": 2.536}}, "Te": {"Si": {"number": 1.845, "median_distance_angstrom": 2.536}, "Te": {"number": 0.173, "median_distance_angstrom": 2.787}}}, "spectrum": {"note": "Near and below the gap it includes the defect states that so fast a quench leaves.", "photon_energy_ev": [0.2, 0.7, 1.2, 1.7, 2.2, 2.7, 3.2, 3.7, 4.2], "epsilon_2": [0.0, 0.0, 0.522, 2.07, 4.543, 6.995, 8.39, 9.278, 10.4]}, "notes_on_the_results": {"remarks": ["HSE06's highest filled and lowest empty levels at Γ, which may be a defect's, lie 0.93, 0.93, 1.05, 1.16 eV apart in the cells. It puts the six levels on each side of the gap 0.41 eV further apart, on average, than r²SCAN does.", "The cells' own indices are 3.131, 2.960, 2.847, 3.081, and those cells' mean density is 4.164 g/cm³."]}, "run_times": ["melt and quench on a learned NEP in LAMMPS, and an anneal on PET-MAD-S 1.6, 6 runs (100 atoms): 609 to 1,398 s each on 4 vCPUs (AMD EPYC, Intel Xeon).", "r²SCAN+rVV10 relaxation in VASP, 6 runs (100 atoms): 338 to 1,223 s each on 16 vCPUs (AMD EPYC, Intel Xeon).", "r²SCAN response to a field in VASP, 4 runs (100 atoms): 1,578 to 2,339 s each on 16 vCPUs (AMD EPYC, Intel Xeon).", "r²SCAN+rVV10 force constants in VASP, 4 runs (100 atoms): 681 to 853 s each on 16 vCPUs (AMD EPYC, Intel Xeon).", "r²SCAN+rVV10 elastic constants in VASP, 6 runs (100 atoms): 848 to 1,432 s each on 16 vCPUs (AMD EPYC, Intel Xeon).", "HSE06 levels in VASP, 4 runs (100 atoms): 136 to 276 s each on 16 vCPUs (Intel Xeon).", "r²SCAN optical spectrum in VASP, 4 runs (100 atoms): 385 to 719 s each on 16 vCPUs (AMD EPYC, Intel Xeon)."]}